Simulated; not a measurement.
{"formula": "MgIr4Ga3", "space_group": "R-3m", "property": "Mössbauer parameters", "of": {"nucleus": "193Ir"}, "method": {"name": "r²SCAN", "program": "dft", "known_error": "These runs use's own PAW data, which differ from the ground state's."}, "notes": ["Spin–orbit coupling is left out, which can move the gradients at and beside Ir. In our tests it moved some heavy elements' by next to nothing, and Bi's in Bi₂Se₃ by over half."], "caution": "Some of these results are doubtful; see the notes after them.", "values": {"sites": {"Ir1": {"isomer_shift_mm_per_s": -1.16, "quadrupole_splitting_mm_per_s": -0.11, "Vzz_1e21_V_per_m2": -0.7, "asymmetry": 0, "Vzz_axis": "along c (along its bonds to Ga and Mg)"}, "Ir2": {"isomer_shift_mm_per_s": -0.93, "quadrupole_splitting_mm_per_s": 0.25, "Vzz_1e21_V_per_m2": 1.62, "asymmetry": 0, "Vzz_axis": "along c (towards a neighbouring Ga)"}}, "mean_isomer_shift_mm_per_s": -1.04}, "structure": {"cell": {"a": 4.29, "c": 20.949}, "sites": [["Mg", "3a", 0, 0, 0], ["Ir", "6c", 0, 0, 0.128], ["Ir", "6c", 0, 0, 0.3783], ["Ga", "3b", 0, 0, 0.5], ["Ga", "6c", 0, 0, 0.2536]], "relaxed_in": "r²SCAN", "starting_structure": "a guess, made by putting other elements into another crystal's structure, and relaxing or resizing it with learned potentials"}, "ground_state": {"method": "r²SCAN", "program": "dft", "energy_above_hull_meV_per_atom": 0, "magnetic_order": "none"}, "notes_on_the_results": {"notes": ["The parameters are for atoms at rest. Velocities are for the γ ray of 73 keV. The splitting has the sign of eQVzz, for the ground level's tabulated quadrupole moment Q of +751 mb (Stone, IAEA, INDC(NDS)-0833, 2021). A site's number counts its element's sites in the structure's order.", "At Ir1, a coarser mesh of k-points changes the quadrupole splitting by 0.01 mm/s.", "By Löwdin's projections in the DFT code, Ir1's d orbitals hold 8.17 electrons, and dxy + dx²−y² − (dxz + dyz)/2 − dz² is −0.08, with z along the axis of Vzz; Ir2's d orbitals hold 8.29 electrons, and dxy + dx²−y² − (dxz + dyz)/2 − dz² is +0.09, with z along the axis of Vzz. These counts move charge from anions to cations, so they compare only between sites with like neighbours, and to about 0.03 electron. A positive imbalance makes Vzz more positive, but uneven p orbitals, which aren't counted, often outweigh it.", "The isomer shift is against Ir metal, from the density at the nucleus by a straight line that is fitted to the measured shifts of 7 sites. So few sites make the known error itself unsure, and five of them are complex ions, which we calculated in salts of our own choice."]}, "run_times": {"this_property": ["r²SCAN single point with electric field gradients (8 atoms, 4,000 k-points): 1.8 min on 4 vCPUs (Intel Xeon).", "r²SCAN single point with electric field gradients on a coarser k-mesh as a check (8 atoms, 1,728 k-points): 32 s on 4 vCPUs (Intel Xeon).", "r²SCAN single point (8 atoms, 864 k-points): 20 s on 4 vCPUs (AMD EPYC).", "Together these used 11 vCPU-minutes."]}}